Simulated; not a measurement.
{"formula": "Mg2AgAu", "space_group": "P4/mmm", "property": "optical response and colour of a metal", "method": {"name": "r²SCAN", "program": "dft", "known_error": "In our tests on 21 metals, its reflectance near 633 nm missed the measured one by 4 percentage points in the median, but by 19 to 28 in copper, TiN and AuAl₂, and in an earlier test by 38 in VN."}, "notes": ["The spectrum is that of independent particles, without local fields or spin–orbit coupling. The free electrons' damping isn't calculated, but taken as 0.1 eV. The transitions between bands are smeared by 0.1 eV, and their lifetimes, which would smooth peaks and dips, are left out.", "A reflectance is a flat surface's at normal incidence, and the colour is that of its mirror reflection in daylight. They and ε are means over polarisations. The film is free-standing and has that mean ε, and the sunlight is AM1.5G. The sphere is far smaller than the wavelength, and a value for a range is a mean over photon energy. The dip is the lowest clear local minimum from 390 to 750 nm, and its place is only rough.", "r²SCAN puts the filled d bands of Ag and Au too high, so any transitions from them begin too low, in a true metal by some tenths of an eV.", "The lowest plasmon is taken as the first energy at which ε₁ rises through zero with an ε₂ under 2, or under 5 if that zero is sharp. The strongest peak of energy loss can lie far higher."], "structure": {"cell": {"a": 3.312, "c": 6.477}, "sites": [["Mg", "2g", 0, 0, 0.2571], ["Ag", "1c", 0.5, 0.5, 0], ["Au", "1d", 0.5, 0.5, 0.5]], "relaxed_in": "r²SCAN", "starting_structure": "a calculated one from the Open Quantum Materials Database"}, "values": {"unscreened_plasma_energy_of_free_electrons_eV": 8.28, "least_unscreened_plasma_energy_over_polarisations_eV": 8.09, "polarisation_of_plasmon_and_onset": "none, as they are those of the mean ε", "lowest_plasmon_eV": 7.95, "interband_onset_eV": null, "reflectance_percent": {"450 nm": 86, "550 nm": 84, "633 nm": 78, "650 nm": 76}, "permittivity_at_633_nm": {"ε1": -23, "ε2": 21}, "dip_in_reflectance": {"wavelength_nm": 660, "reflectance_percent": 76}, "interband_ε2": {"0.5 eV": 52, "0.75 eV": 29, "1 eV": 27, "1.25 eV": 23, "1.5 eV": 18, "2 eV": 19, "3 eV": 3.0, "5 eV": 3.6}, "plasmonic_quality_−ε1/ε2_at_633_nm": 1.1, "colour_CIELAB": {"L*": 93, "a*": -2, "b*": -1, "C*": 3}, "sunlight_absorbed_by_an_opaque_piece_percent": 16, "daylight_through_a_10_nm_film_percent": 22, "width_of_hyperbolic_range_eV": 0.0, "absorption_of_a_small_sphere_in_water_um2_per_um3": {"400 to 700 nm": 8.8, "700 to 1350 nm": 2.4}, "mean_interband_ε2_from_800_to_2500_nm": 27}, "ground_state": {"method": "r²SCAN", "program": "dft", "energy_above_hull_meV_per_atom": 17, "magnetic_order": "none"}, "notes_on_the_results": {"notes": ["The free electrons' plasma energy is 8.28 eV (8.4 across c and 8.1 along c). With the transitions between bands, the lowest plasmon lies at 7.95 eV, where the mean ε₁ rises through zero and ε₂, with the free electrons' part, is 1.5. By axis, the lowest plasmons are: 7.88 eV across c and 7.99 eV along c.", "Up to 8 eV, the mean ε₂ of the transitions between bands has local peaks of 63 at 0.4 eV and 3.6 at 5.0 eV. It is already over 1 at 0.3 eV, the lowest energy that is looked at, so no onset is given. A clear window, in which it stays under 1 just above the plasmon, is looked for only where the plasmon lies under 5 eV.", "At 633 nm, depending on the polarisation, it reflects 79% across c and 76% along c, a contrast of 3 points.", "Between 0.5 and 5 eV, a small sphere of it in water absorbs with its most prominent peak at 3.98 eV, where its cross-section for each volume is 293 μm² per μm³ and ε is −3.4 + 1.3i for the polarisation that absorbs most. The sphere's plasmon needs ε₁ near −3.5 and a small ε₂.", "From 7.88 eV to 8 eV, the highest that is looked at, ε₁ is negative for one polarisation and positive for another. But to count as hyperbolic it has to be larger in size than ε₂ in both, and no such range is 0.05 eV wide. Within that stretch it comes nearest at 7.97 eV, where ε is 0.04 + 1.6i across c and −0.03 + 1.4i along c.", "The remaining notes are on the crystal's structure and ground state.", "The crystal lies 17 meV per atom above another structure of this formula, one from the Materials Project in space group Fm-3m."]}, "run_times": {"this_property": ["r²SCAN single point with independent-particle optics (4 atoms, 810 k-points, 405-point k-mesh for the optics, 52 bands, k·p interpolation between the k-points): 39 s on 4 vCPUs (Intel Xeon)."]}}